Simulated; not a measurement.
{"formula": "Y4NiSb", "space_group": "P2_1/m", "property": "electric field gradients and quadrupole couplings", "method": {"name": "r²SCAN", "program": "our DFT code", "known_error": "These runs use our DFT code's usual PAW data, as the ground state did."}, "notes": ["The gradients are for atoms at rest. Vzz is the tensor's principal value of largest size. A coupling is the size of eQVzz/h, for the isotope's tabulated quadrupole moment Q (Stone, IAEA, INDC(NDS)-0833, 2021). A site's number counts its element's sites in the structure's order.", "Spin–orbit coupling is left out, which can move the gradients at and beside Sb. In our tests it moved some heavy elements' by next to nothing, and Bi's in Bi₂Se₃ by over half.", "The gradients are those of the magnetic state, whose order, uneven filling of the orbitals or slight distortion can give a site a gradient or an asymmetry that the structure's symmetry forbids. Where it makes a site's atoms differ, the largest is given. An NQR line leaves out the hyperfine field of that order, which would split it."], "caution": "Some of these results are doubtful; see the notes after them.", "values": {"sites": {"Y1": {"Vzz_1e21_V_per_m2": 4.52, "asymmetry": 0.61}, "Y2": {"Vzz_1e21_V_per_m2": 5.63, "asymmetry": 0.83}, "Y3": {"Vzz_1e21_V_per_m2": 5.78, "asymmetry": 0.49}, "Ni": {"Vzz_1e21_V_per_m2": 7.6, "asymmetry": 0.76, "isotope": "61Ni", "quadrupole_coupling_size_MHz": 29.8, "highest_NQR_line_MHz": 16.3}, "Sb": {"Vzz_1e21_V_per_m2": -10.1, "asymmetry": 0.04, "Vzz_axis": "at 28° to its shortest bond (to Y)", "isotope": "121Sb", "quadrupole_coupling_size_MHz": 132, "highest_NQR_line_MHz": 39.6}}}, "structure": {"cell": {"a": 6.121, "b": 6.605, "c": 8.49, "beta": 109.36}, "sites": [["Y", "2e", 0.053, 0.25, 0.4097], ["Y", "2e", 0.1019, 0.25, 0.8806], ["Y", "4f", 0.4895, -0.0009, 0.2945], ["Ni", "2e", 0.7568, 0.25, 0.5688], ["Sb", "2e", 0.7061, 0.25, 0.0463]], "relaxed_in": "r²SCAN", "starting_structure": "a calculated one from the Alexandria database"}, "ground_state": {"method": "r²SCAN", "program": "our DFT code", "energy_above_hull_meV_per_atom": 69, "magnetic_order": "ferromagnetic", "kind_of_order_is_decided_in_this_method": false}, "notes_on_the_results": {"notes": ["By Löwdin's projections in our DFT code, Sb's p orbital along the axis of Vzz holds 1.34 electrons, and the two across it 1.32 each on average. These counts move charge from anions to cations, so they compare only between sites with like neighbours, and to about 0.03 electron. In our tests an imbalance of under 0.2 electron followed the gradient poorly.", "The gradient at Ni is less sure than the known error says. In our repeats of gradients over 0.3 × 10²¹ V/m² that passed our other checks, our DFT code's and VASP's sizes differed by over a quarter at 17 of 48 sites of Ni, against 4% of the sites of most other elements.", "At Y1, Y2, Y3 and Ni, a coarser mesh of k-points may change the gradient by up to a quarter, or by 0.04 × 10²¹ V/m² where it is small.", "Where the asymmetry is near 1, Vzz's sign and axis say little.", "The remaining notes are on the crystal's structure and ground state.", "DFT often gives a metal weak moments that the real one lacks, so this one's may not be real."]}, "run_times": {"this_property": ["Our DFT code, r²SCAN single point with electric field gradients (12 atoms, 576 k-points, spin-polarised): 5.3 min on 16 vCPUs (Intel Xeon).", "Our DFT code, r²SCAN single point with electric field gradients on a coarser k-mesh as a check (12 atoms, 270 k-points, spin-polarised): 81 s on 16 vCPUs (Intel Xeon).", "Our DFT code, r²SCAN single point, 2 runs (12 atoms, 270 k-points, spin-polarised): 77 s to 3.8 min each on 16 vCPUs.", "Together these used 3.1 vCPU-hours."]}}